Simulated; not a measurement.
{"formula": "BaZnGa", "space_group": "P-6m2", "property": "optical response and colour of a metal", "method": {"name": "r²SCAN", "program": "dft", "known_error": "In our tests on 21 metals, its reflectance near 633 nm missed the measured one by 4 percentage points in the median, but by 19 to 28 in copper, TiN and AuAl₂, and in an earlier test by 38 in VN."}, "notes": ["The spectrum is that of independent particles, without local fields or spin–orbit coupling. The free electrons' damping isn't calculated, but taken as 0.1 eV. The transitions between bands are smeared by 0.1 eV, and their lifetimes, which would smooth peaks and dips, are left out.", "A reflectance is a flat surface's at normal incidence, and the colour is that of its mirror reflection in daylight. They and ε are means over polarisations. The film is free-standing and has that mean ε, and the sunlight is AM1.5G. The sphere is far smaller than the wavelength, and a value for a range is a mean over photon energy.", "These are the figures of the magnetic order that is given, and can change much with that order. The plasma energy and colour can be far off if the moments are false.", "The lowest plasmon is taken as the first energy at which ε₁ rises through zero with an ε₂ under 2, or under 5 if that zero is sharp. The strongest peak of energy loss can lie far higher. Over 8 eV ε₁ often grazes zero, so the plasmon can be many eV wide, and another zero could have counted. Its energy hasn't been tested against measurement."], "caution": "The crystal's structure or ground state is in some doubt; see the notes after the results.", "structure": {"cell": {"a": 4.399, "c": 5.129}, "sites": [["Ba", "1a", 0, 0, 0], ["Zn", "1d", "1/3", "2/3", 0.5], ["Ga", "1f", "2/3", "1/3", 0.5]], "relaxed_in": "r²SCAN", "starting_structure": "a calculated one from the Alexandria database"}, "values": {"unscreened_plasma_energy_of_free_electrons_eV": 4.29, "least_unscreened_plasma_energy_over_polarisations_eV": 2.01, "polarisation_of_plasmon_and_onset": "across c", "lowest_plasmon_eV": 9.62, "interband_onset_eV": null, "reflectance_percent": {"450 nm": 40, "550 nm": 50, "633 nm": 58, "650 nm": 59}, "permittivity_at_633_nm": {"ε1": -6.8, "ε2": 9.2}, "interband_ε2": {"0.5 eV": 16, "0.75 eV": 26, "1 eV": 34, "1.25 eV": 25, "1.5 eV": 20, "2 eV": 8.6, "3 eV": 6.9, "5 eV": 5.8}, "plasmonic_quality_−ε1/ε2_at_633_nm": 0.74, "colour_CIELAB": {"L*": 76, "a*": 6, "b*": 11, "C*": 13}, "sunlight_absorbed_by_an_opaque_piece_percent": 43, "daylight_through_a_10_nm_film_percent": 50, "width_of_hyperbolic_range_eV": 0.04, "absorption_of_a_small_sphere_in_water_um2_per_um3": {"400 to 700 nm": 26, "700 to 1350 nm": 5.9}, "mean_interband_ε2_from_800_to_2500_nm": 25}, "ground_state": {"method": "r²SCAN", "program": "dft", "energy_above_hull_meV_per_atom": 46, "magnetic_order": "ferromagnetic", "kind_of_order_is_decided_in_this_method": false}, "notes_on_the_results": {"notes": ["The free electrons' plasma energy is 4.29 eV (5.1 across c and 2.0 along c). The plasmon is given for light polarised across c, where the crystal conducts best. With the transitions between bands, the lowest plasmon lies at 9.62 eV, where that polarisation's ε₁ rises through zero and ε₂, with the free electrons' part, is 0.54.", "Up to 8 eV, the mean ε₂ of the transitions between bands has local peaks of 35 at 1.0 eV, 7.7 at 2.7 eV and 7.4 at 4.3 eV. For light polarised across c, the ε₂ of the transitions between bands is already over 1 at 0.3 eV, the lowest energy that is looked at, so no onset is given. A clear window, in which it stays under 1 just above the plasmon, is looked for only where the plasmon lies under 5 eV.", "At 633 nm, by axis, ε is −11 + 10i across c and 0.78 + 7.5i along c. Depending on the polarisation, it reflects 69% across c and 35% along c, a contrast of 34 points.", "The absorption of a small sphere of it in water has no strong, clear peak between 0.5 and 5 eV, but rises to 95 μm² per μm³ by 5 eV. The sphere's plasmon needs ε₁ near −3.5 and a small ε₂.", "From 0.40 eV to 4.79 eV, ε₁ is negative for one polarisation and positive for another. But to count as hyperbolic it has to be larger in size than ε₂ in both, and no such range is 0.05 eV wide. Within that stretch it comes nearest at 0.58 eV, where ε is −39 + 34i across c and 14 + 12i along c.", "The remaining notes are on the crystal's structure and ground state.", "The magnetic order is undecided, since no order with opposed spins was tried. DFT often gives a metal weak moments that the real one lacks, so this one's may not be real."]}, "run_times": {"this_property": ["r²SCAN single point with independent-particle optics (3 atoms, 2,925 k-points, 48 bands, k·p interpolation between the k-points, spin-polarised): 2.6 min on 4 vCPUs (Intel Xeon)."]}}